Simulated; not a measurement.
{"formula": "Ba4CrSn3O12", "space_group": "Im-3m", "property": "band gap and magnetic moments under pressure", "method": {"name": "r²SCAN+U (U = 1 eV on Cr), from cells of slightly less and more volume with the shape and atoms relaxed, at 0 K", "program": "dft", "known_error": "In our tests of r²SCAN on nine mostly stiff crystals without moments, the gap's dE/d ln V was on average 1.0 eV from the measured one and its dE/dP 7 meV per GPa, though a soft crystal's error per GPa can be many times that, and those tests say nothing of a magnet's slopes."}, "notes": ["The slopes leave out spin–orbit coupling, which can change them.", "The remaining notes are on the crystal's structure and ground state.", "r²SCAN+U can choose the wrong magnetic order, or give one to a crystal that really has none."], "caution": "Some of these results are doubtful; see the notes after them.", "values": {"gap_slope_with_pressure_meV_per_GPa": 6.5, "gap_slope_with_log_volume_eV": -1.05, "least_direct_gap_slope_with_log_volume_eV": null, "log_moment_slope_with_log_volume": 0.79, "hydrostatic_bulk_modulus_GPa": 162}, "structure": {"cell": {"a": 8.162}, "sites": [["Ba", "8c", 0.25, 0.25, 0.25], ["Cr", "2a", 0, 0, 0], ["Sn", "6b", 0, 0.5, 0.5], ["O", "12d", 0.25, 0, 0.5], ["O", "12e", 0.2418, 0, 0]], "relaxed_in": "r²SCAN+U (U = 1 eV on Cr)", "starting_structure": "a calculated one from the Alexandria database"}, "ground_state": {"method": "r²SCAN+U", "program": "dft", "energy_above_hull_meV_per_atom": 47, "band_gap_eV": 0.64, "band_gap_with_spin_orbit_eV": 0.63, "magnetic_order": "ferromagnetic", "kind_of_order_is_decided_in_this_method": false}, "notes_on_the_results": {"notes": ["With 2% less and more volume (steps of 0.02 in ln V), and the shape and atoms relaxed, in the same magnetic order, the pressure changes by +3.40 and −3.09 GPa, which is a bulk modulus of 162 GPa.", "The r²SCAN+U gap changes by +19 meV when squeezed and by −23 meV when stretched, so dE/d ln V is −1.05 eV and dE/dP is 6.5 meV per GPa.", "The least direct gap is given no slope, since the cell folds the bands of a smaller one.", "The integral of the spin density's size, which is 0.12 μB per atom, changes by −1.48% when squeezed and by +1.67% when stretched, so d ln m/d ln V is 0.79. The net moment doesn't change.", "Its elastic constants didn't settle whether the structure is mechanically stable, and these results are for it with its symmetry kept.", "The remaining notes are on the crystal's structure and ground state.", "The magnetic order is undecided, since the lowest states are too close to rank with confidence. The spins lie 7.1 Å or more apart and hardly couple, so they would be paramagnetic at all but the lowest temperatures.", "The gap depends on the order: in r²SCAN+U and on the same k-points, another state, with opposed spins and no net moment, has a gap that is 0.21 eV wider.", "In our tests on oxides of tetravalent or pentavalent Cr, so narrow a gap in r²SCAN with a U was typically a quarter of HSE06's. So it may be several times too narrow, though the only one that we could set against measurement was too wide."]}, "run_times": {"this_property": ["r²SCAN+U relaxation in a fixed cell, 5 runs (20 atoms, 175 k-points, spin-polarised): from 23 s (1 step) to 37 s (3 steps) on 16 vCPUs (Intel Xeon), summing to 2.3 min.", "r²SCAN+U single point with band energies, 3 runs (20 atoms, 175 k-points, spin-polarised): from 16 s (bands at 15 k-points) to 23 s (bands at 16 k-points) on 16 vCPUs (Intel Xeon), summing to 58 s.", "Together these used 52 vCPU-minutes."]}}